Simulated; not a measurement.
{"formula": "CdFe(SO4)2", "space_group": "C2/m", "property": "band gap", "method": {"name": "HSE06, without phonons or spin–orbit coupling", "program": "dft", "known_error": "In our tests on 44 magnetic insulators of 3d metals, HSE06 missed the measured gap, mostly an edge of absorption, by 0.7 eV on average, and was usually too wide."}, "notes": ["Whether the gap is direct is judged in the zone of the magnetic cell, which is twice as large as the crystal's primitive cell and folds its bands.", "Excitations within a partly filled d shell can absorb light far below this gap.", "The remaining notes are on the crystal's structure and ground state.", "r²SCAN+U can choose the wrong magnetic order, or give one to a crystal that really has none."], "structure": {"cell": {"a": 8.109, "b": 5.299, "c": 6.904, "beta": 91.59}, "sites": [["Cd", "2a", 0, 0, 0], ["Fe", "2c", 0, 0, 0.5], ["S", "4i", 0.3549, 0, 0.7408], ["O", "4i", 0.2454, 0, 0.5687], ["O", "4i", 0.2685, 0, 0.9241], ["O", "8j", 0.0377, 0.2701, 0.2649]], "relaxed_in": "r²SCAN+U (U = 2.5 eV on Fe)", "starting_structure": "a calculated one, made by putting other elements into a structure from the Materials Project or the Crystallography Open Database and relaxing it with the learned potential PET-OMat"}, "values": {"band_gap_eV": 3.73, "gap_type": "indirect, but nearly direct", "least_direct_gap_eV": 3.76, "sizes_of_the_largest_moments_within_atomic_spheres_μB": {"Fe": 3.46}}, "ground_state": {"method": "r²SCAN+U", "program": "dft", "energy_above_hull_meV_per_atom": 0, "band_gap_eV": 3.09, "magnetic_order": "antiferromagnetic"}, "run_times": {"this_property": ["HSE06 single point with band energies (24 atoms, 24 k-points, bands at 4 k-points, spin-polarised): 47 s on 16 vCPUs (AMD EPYC)."]}}